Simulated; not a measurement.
{"formula": "La5YN6", "space_group": "C2/m", "property": "spin–orbit splittings at the band edges", "method": {"name": "r²SCAN with spin–orbit coupling", "program": "dft", "known_error": "In our tests on 11 semiconductors with no atom heavier than tellurium, r²SCAN's split-off energies were typically 5% under the measured ones (in Carrier and Wei, arXiv:cond-mat/0403409), while its gaps are usually too narrow, and its spin splittings have had only one test against measurement (Sakano et al., arXiv:1205.3005)."}, "notes": ["The bands, and so the gap, were made self-consistent with spin–orbit coupling, with no atom moved.", "The crystal has an inversion, which with time reversal keeps every level twofold, so no band's spins are split.", "Coordinates of k are in the reciprocal axes of the conventional cell."], "caution": "Some of these results are doubtful; see the notes after them.", "values": {"r²SCAN_gap_without_the_coupling_eV": 0.31, "r²SCAN_gap_with_the_coupling_eV": 0.22, "valence_top_at": "zone-boundary point k = (0, 1, 0)", "conduction_bottom_at": "zone-boundary point k = (0, 1, 0)", "valence_split_off_energy_eV": 0.31, "valence_spin_splitting_meV": 0, "valence_spin_splitting_coefficient_α_eV_Å": 0, "conduction_spin_splitting_meV": 0, "conduction_spin_splitting_coefficient_α_eV_Å": 0}, "structure": {"cell": {"a": 6.42, "b": 11.121, "c": 6.408, "beta": 109.45}, "sites": [["La", "2a", 0, 0, 0], ["La", "4g", 0, 0.3361, 0], ["La", "4h", 0, 0.1673, 0.5], ["Y", "2d", 0, 0.5, 0.5], ["N", "4i", 0.2609, 0, 0.7464], ["N", "8j", 0.2417, 0.3397, 0.7436]], "relaxed_in": "r²SCAN", "starting_structure": "a calculated one from the Alexandria database"}, "ground_state": {"method": "r²SCAN", "program": "dft", "energy_above_hull_meV_per_atom": 36, "magnetic_order": "none"}, "notes_on_the_results": {"notes": ["In so narrow a gap the coupling may have inverted the bands, which this calculation doesn't check.", "Without the coupling, the valence edge at the zone-boundary point k = (0, 1, 0) has three levels within 93 meV. With it, the second pair of levels there lies 95 meV lower than the first, and the third 363 meV lower. That fits one threefold level which the crystal field has split, with a split-off energy of 307 meV, though the levels' orbitals weren't examined.", "Without the coupling, the conduction edge isn't a threefold level that lies clear of the other bands, so it gets no split-off energy.", "The remaining notes are on the crystal's structure and ground state.", "In r²SCAN, a gap as narrow as this crystal's is often half the real one, or less."]}, "run_times": {"this_property": ["r²SCAN+SOC single point with band energies (12 atoms, 80 k-points, with a search for the band edges over many further k-points): 28 s on 16 vCPUs (AMD EPYC)."]}}